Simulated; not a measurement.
{"formula": "ZrTi2Ga5", "space_group": "I4/mmm", "property": "optical response and colour of a metal", "method": {"name": "r²SCAN", "program": "dft", "known_error": "In our tests on 21 metals, its reflectance near 633 nm missed the measured one by 4 percentage points in the median, but by 19 to 28 in copper, TiN and AuAl₂, and in an earlier test by 38 in VN."}, "notes": ["The spectrum is that of independent particles, without local fields or spin–orbit coupling. The free electrons' damping isn't calculated, but taken as 0.1 eV. The transitions between bands are smeared by 0.1 eV, and their lifetimes, which would smooth peaks and dips, are left out.", "A reflectance is a flat surface's at normal incidence, and the colour is that of its mirror reflection in daylight. They and ε are means over polarisations. The film is free-standing and has that mean ε, and the sunlight is AM1.5G. The sphere is far smaller than the wavelength, and a value for a range is a mean over photon energy.", "The lowest plasmon is taken as the first energy at which ε₁ rises through zero with an ε₂ under 2, or under 5 if that zero is sharp. The strongest peak of energy loss can lie far higher. Over 8 eV ε₁ often grazes zero, so the plasmon can be many eV wide, and another zero could have counted. Its energy hasn't been tested against measurement."], "values": {"unscreened_plasma_energy_of_free_electrons_eV": 4.06, "least_unscreened_plasma_energy_over_polarisations_eV": 3.16, "polarisation_of_plasmon_and_onset": "across c", "lowest_plasmon_eV": 15.64, "interband_onset_eV": null, "reflectance_percent": {"450 nm": 54, "550 nm": 53, "633 nm": 54, "650 nm": 54}, "permittivity_at_633_nm": {"ε1": 7.7, "ε2": 26}, "interband_ε2": {"0.5 eV": 35, "0.75 eV": 27, "1 eV": 21, "1.25 eV": 25, "1.5 eV": 25, "2 eV": 26, "3 eV": 21, "5 eV": 14}, "colour_CIELAB": {"L*": 78, "a*": 2, "b*": 0, "C*": 2}, "sunlight_absorbed_by_an_opaque_piece_percent": 45, "daylight_through_a_10_nm_film_percent": 19, "width_of_hyperbolic_range_eV": 0.0, "absorption_of_a_small_sphere_in_water_um2_per_um3": {"400 to 700 nm": 10, "700 to 1350 nm": 4.4}, "mean_interband_ε2_from_800_to_2500_nm": 26}, "structure": {"cell": {"a": 3.964, "c": 16.522}, "sites": [["Zr", "2a", 0, 0, 0], ["Ti", "4e", 0, 0, 0.2427], ["Ga", "2b", 0, 0, 0.5], ["Ga", "8g", 0, 0.5, 0.1321]], "relaxed_in": "r²SCAN", "starting_structure": "a calculated one from the Alexandria database"}, "ground_state": {"method": "r²SCAN", "program": "dft", "energy_above_hull_meV_per_atom": 17, "magnetic_order": "none"}, "notes_on_the_results": {"notes": ["The free electrons' plasma energy is 4.06 eV (4.4 across c and 3.2 along c). The plasmon is given for light polarised across c, where the crystal conducts best. That polarisation's ε₁ first rises through zero at 0.95 eV, but with an ε₂ of 23 that is too damped to count as a plasmon. The lowest zero that is sharp, or has little loss, is the plasmon at 15.64 eV.", "Up to 8 eV, the mean ε₂ of the transitions between bands has a local peak of 26 at 1.7 eV. For light polarised across c, the ε₂ of the transitions between bands is already over 1 at 0.3 eV, the lowest energy that is looked at, so no onset is given. A clear window, in which it stays under 1 just above the plasmon, is looked for only where the plasmon lies under 5 eV.", "At 633 nm, depending on the polarisation, it reflects 53% across c and 57% along c, a contrast of 4 points.", "The absorption of a small sphere of it in water has no strong, clear peak between 0.5 and 5 eV, but rises to 38 μm² per μm³ by 5 eV. The sphere's plasmon needs ε₁ near −3.5 and a small ε₂.", "From 3.91 eV to 4.51 eV, ε₁ is negative for one polarisation and positive for another, and that is the widest of several such stretches. But to count as hyperbolic it has to be larger in size than ε₂ in both, and no such range is 0.05 eV wide. Within that stretch it comes nearest at 4.28 eV, where ε is −3.7 + 14i across c and 1.8 + 13i along c."]}, "run_times": {"this_property": ["r²SCAN single point with independent-particle optics (8 atoms, 512 k-points, 55 empty bands, k·p interpolation between the k-points): 15 min on 4 vCPUs (AMD EPYC)."]}}